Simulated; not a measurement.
{"formula": "Hf", "space_group": "P6_3/mmc", "property": "dilute substitutional solute", "of": {"solute": "Mo"}, "method": {"name": "r²SCAN supercell, relaxed in a fixed cell and corrected for its strain", "program": "dft", "known_error": "In pure non-magnetic metals, plain r²SCAN missed 22 measured heats of solution by 0.13 eV on average and up to 0.5, 32 changes of volume by 0.6 Å³ and up to 3.8, with transition metals' the worst, and 18 bindings with a vacancy by 0.07 eV and up to 0.2, and all three heats at saturation were 0.3 to 0.7 eV too high."}, "notes": ["One atom of Mo took the place of one of Hf in a supercell of 48 atoms that repeats every 10.1 Å, and the atoms were relaxed in the fixed cell.", "No site between the atoms was calculated. Each relaxation kept its starting symmetry, so a lower form with less would have been missed. Zero-point motion and the entropy of vibrations are left out.", "The values leave out spin–orbit coupling."], "caution": "The crystal's structure or ground state is in some doubt; see the notes after the results.", "values": {"replaces": "Hf", "heat_of_solution_from_its_element_eV": 1.21, "heat_of_solution_at_saturation_eV": 1.46, "change_of_volume_Å3_per_solute_atom": -7.6, "solute_moment_μB": 0.7}, "structure": {"cell": {"a": 3.198, "c": 5.047}, "sites": [["Hf", "2c", "1/3", "2/3", 0.25]], "relaxed_in": "r²SCAN", "starting_structure": "a measured one from the Crystallography Open Database"}, "ground_state": {"method": "r²SCAN", "program": "dft", "energy_above_hull_meV_per_atom": 0, "magnetic_order": "none"}, "notes_on_the_results": {"notes": ["Its heat of solution is 1.21 eV, counted from bcc Mo (space group Im-3m). At saturation the heat is 1.46 eV, with a chemical potential, counted from the element at 0 K, of −0.25 eV for Mo, in equilibrium with solid HfMo₂ from the Materials Project. The higher that is, the less dissolves.", "Relaxing moves the nearest atoms: 12 Hf by 0.04 Å inwards on average. By the cell's stress and the host's bulk modulus, each atom of Mo would shrink the crystal by 7.6 Å³, or 34% of a mean atom's volume. For the fixed cell's strain, 0.01 eV has been taken off its energy there. The Mo has a moment of 0.71 μB. A real solute's may fluctuate or be screened, which this calculation can't show, and its size and heat depend on it.", "The whole cell has a net moment of 1.2 μB.", "The remaining notes are on the crystal's structure and ground state.", "Learned potentials relaxed some other structures of this formula and put them higher, and DFT didn't calculate them, so one may still be lower."]}, "run_times": {"this_property": ["Choice of a supercell: 3 s on 16 vCPUs (Intel Xeon).", "r²SCAN single point, 3 runs (2 atoms, 3,888 k-points): 6 to 7 s each on 4 vCPUs (AMD EPYC), summing to 20 s.", "r²SCAN single point, 2 runs (48 atoms, spin-polarised): 2.2 min (3×3×3 k-mesh) and 13 min (162 k-points) on 16 vCPUs (AMD EPYC).", "r²SCAN relaxation in a fixed cell, 3 runs (48 atoms, 3×3×3 k-mesh, 4 steps): from 75 s to 3.9 min (spin-polarised) on 16 vCPUs (AMD EPYC), summing to 6.7 min.", "Together these used 5.8 vCPU-hours.", "Its runs, timed or not, include those on the perfect crystal, but not any shared ones behind its elements' energies and its competing phases."]}}